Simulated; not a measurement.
{"formula": "ZnGa4", "space_group": "P-42_1c", "property": "Bader charges", "method": {"name": "r²SCAN, with Bader's analysis of the density", "program": "our DFT code", "known_error": "In our tests on over 100 crystals, our DFT code's and VASP's mean charges of an element differed by 0.01 e in the median, and by about 0.3 e at most, in perchlorates, where our DFT code's match a calculation with all the electrons."}, "notes": ["A Bader charge is not an oxidation state: in a salt it's usually smaller, and in an alloy it also counts how the atoms share the space.", "Our own script averages the atoms' charges, and gives any maximum of the density on a bond between two like atoms of a non-metal or metalloid to those atoms.", "Electrons between the atoms, as in an electride, count as an atom's unless the density has a maximum there."], "caution": "The crystal's structure or ground state is in some doubt; see the notes after the results.", "structure": {"cell": {"a": 5.276, "c": 6.415}, "sites": [["Zn", "2a", 0, 0, 0], ["Ga", "8e", 0.0519, 0.2613, 0.3476]], "relaxed_in": "r²SCAN", "starting_structure": "a calculated one from the Open Quantum Materials Database"}, "values": {"mean_charges_e": {"Zn": 0.02, "Ga": -0.01}, "mean_basin_volumes_Å3": {"Zn": 15.7, "Ga": 18.4}}, "ground_state": {"method": "r²SCAN", "program": "our DFT code", "energy_above_hull_meV_per_atom": 135, "magnetic_order": "none"}, "notes_on_the_results": {"notes": ["The remaining notes are on the crystal's structure and ground state.", "Another structure of this formula, one from Alexandria in space group P4/mcc, lies 19 meV per atom below the crystal."]}, "run_times": {"this_property": ["Our DFT code, r²SCAN single point with Bader charges (10 atoms, 490 k-points): 52 s on 4 vCPUs (Intel Xeon)."]}}